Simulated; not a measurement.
{"formula": "C14H12AgN3O5", "space_group": "P-1", "property": "band gap", "method": {"name": "HSE06, without phonons or spin–orbit coupling, but for the values that name the coupling", "program": "dft", "known_error": ""}, "notes": ["Coordinates of k are in the reciprocal axes of the conventional cell."], "values": {"band_gap_eV": 3.35, "gap_type": "indirect", "valence_top_at": "zone-boundary point k = (0.5, −0.5, 0)", "conduction_bottom_at": "zone-boundary point k = (0, 0.5, −0.5)", "least_direct_gap_eV": 3.38, "least_direct_gap_at": "zone-boundary point k = (0, 0.5, −0.5)", "band_gap_with_spin_orbit_eV": 3.31}, "structure": {"cell": {"a": 6.566, "b": 10.096, "c": 10.567, "alpha": 104.3, "beta": 92.48, "gamma": 94.09}, "sites": [["Ag", "2i", 0.2062, 0.3174, 0.1404], ["C", "2i", 0.1177, 0.675, 0.5061], ["C", "2i", 0.1793, 0.6409, 0.282], ["C", "2i", 0.1974, 0.7839, 0.2954], ["C", "2i", 0.2312, 0.8304, 0.1862], ["C", "2i", 0.2386, 0.5963, 0.0629], ["C", "2i", 0.2534, 0.7373, 0.0654], ["C", "2i", 0.2655, 0.4972, 0.9423], ["C", "2i", 0.252, 0.0336, 0.7224], ["C", "2i", 0.2936, 0.7808, 0.9502], ["C", "2i", 0.2724, 0.2709, 0.8303], ["C", "2i", 0.3078, 0.544, 0.83], ["C", "2i", 0.3221, 0.6871, 0.8364], ["C", "2i", 0.3163, 0.3071, 0.7129], ["C", "2i", 0.3347, 0.4436, 0.7143], ["O", "2i", 0.1408, 0.5838, 0.3811], ["O", "2i", 0.1764, 0.1578, 0.2482], ["O", "2i", 0.2824, 0.0999, 0.4226], ["O", "2i", 0.2504, 0.1409, 0.8402], ["O", "2i", 0.3785, 0.3019, 0.3971], ["N", "2i", 0.1994, 0.5511, 0.1699], ["N", "2i", 0.2495, 0.3628, 0.9409], ["N", "2i", 0.2818, 0.1877, 0.3581], ["H", "2i", -0.0004, 0.7438, 0.4985], ["H", "2i", 0.071, 0.6103, 0.5699], ["H", "2i", 0.1858, 0.8565, 0.3883], ["H", "2i", 0.1334, 0.0437, 0.6505], ["H", "2i", 0.2391, 0.9396, 0.1928], ["H", "2i", 0.2637, 0.7335, 0.5433], ["H", "2i", 0.216, 0.9391, 0.7515], ["H", "2i", 0.3041, 0.89, 0.9561], ["H", "2i", 0.3565, 0.7185, 0.7483], ["H", "2i", 0.3367, 0.2299, 0.6241], ["H", "2i", 0.3719, 0.4743, 0.626], ["H", "2i", 0.4015, 0.034, 0.6808]], "relaxed_in": "r²SCAN+rVV10", "starting_structure": "a measured one from the Crystallography Open Database"}, "ground_state": {"method": "r²SCAN+rVV10", "program": "dft", "energy_above_hull_meV_per_atom": 353, "band_gap_eV": 2.43, "magnetic_order": "none"}, "notes_on_the_results": {"notes": ["The gap with spin–orbit coupling is HSE06's, less the 0.04 eV that the coupling takes from the gap in r²SCAN on this structure.", "The remaining notes are on the crystal's structure and ground state.", "Its volume ends 7% smaller than in the measured structure from which it began. The calculation leaves out thermal and zero-point expansion."]}, "run_times": {"this_property": ["HSE06 single point with band energies (70 atoms, 18 k-points, bands at 6 k-points): 48 s on 32 vCPUs (Intel Xeon).", "r²SCAN single point, 2 runs (70 atoms): 8 s (18 k-points) and 32 s (60 k-points) on 16 vCPUs.", "r²SCAN single point with band energies, 2 runs (70 atoms, 18 k-points): 27 s (bands at 29 k-points) and 71 s (bands at 90 k-points) on 16 vCPUs (Intel Xeon).", "r²SCAN+SOC single point with band energies (70 atoms, 18 k-points, with a search for the band edges over many further k-points): 26 s on 16 vCPUs (AMD EPYC).", "Together these used 69 vCPU-minutes.", "Of these, the runs added for a study of the band edges with spin–orbit coupling (methods run: r²SCAN, r²SCAN+SOC) used 44 vCPU-minutes.", "A calculation may also rest on runs that weren't added for it."]}}